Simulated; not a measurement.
{"formula": "La4IrIn2", "space_group": "C2/m", "property": "orbital make-up of the electronic states", "method": {"name": "r²SCAN, with Löwdin's projections of the states", "program": "our DFT code", "known_error": "In our tests on 61 crystals, our DFT code and VASP agreed within 0.05 eV on a centre and 1 point on a share nine times in ten, but another choice of orbitals often changes a share by 10 to 60% of itself, and typically moves a centre by 0.1 eV, or by 0.3 for an early metal's d and 0.7 for a metal's p."}, "notes": ["Our DFT code projects the states on free atoms' orbitals, made orthogonal by Löwdin's method, and our own script averages over energy, so counts and shares are approximate.", "A shell's centre is the mean energy of the middle 80% of its filled states, over all its element's atoms, and its marks are the means around their 10% and 90% points. Its count includes its share of the bonds, so a formally empty shell has one too.", "Energies are from the Fermi level, and states are counted down to −12 eV, or −17 for La 5d, In 5s and In 5p. A shell may have gaps between its marks, so its centre is a mean and needn't be a level. Weight in a distant band can pull a mark far out, and the centre too.", "Densities of states are of both spins, and are converged to about 5%, except beside narrow peaks and in dips. Those at the Fermi level are averaged over about 0.1 eV, so beside a steep edge they take in its tail.", "The rest of the states lies in shells that aren't named, such as most elements' outer s, or in no orbital, as between the atoms. Most metals' empty p shells aren't projected on, so their neighbours' counts and shares take in part of that weight.", "The d shell of La is wide enough to take in part of the neighbours' states, so its weight in the filled states and at the Fermi level can be too high.", "The f shell of La is empty in the free atom, so its count is mixed in from other states, and its weight in the filled states and at the Fermi level depends much on the projection.", "These states are calculated without spin–orbit coupling, which would split In 5p and Ir 5d."], "structure": {"cell": {"a": 12.053, "b": 4.766, "c": 8.964, "beta": 120.31}, "sites": [["La", "4i", 0.074, 0, 0.3465], ["La", "4i", 0.329, 0, 0.9381], ["Ir", "2a", 0, 0, 0], ["In", "4i", 0.3641, 0, 0.3459]], "relaxed_in": "r²SCAN", "starting_structure": "a calculated one from the Alexandria database"}, "values": {"filled_shells": {"La 5d": {"electrons_per_atom": 2.1, "centre_eV": -1.69, "lower_mark_eV": -4.2, "upper_mark_eV": -0.2}, "La 4f": {"electrons_per_atom": 0.2, "centre_eV": -1.57, "lower_mark_eV": -3.3, "upper_mark_eV": -0.1}, "Ir 5d": {"electrons_per_atom": 7.9, "centre_eV": -2.79, "lower_mark_eV": -3.2, "upper_mark_eV": -2.1}, "In 5s": {"electrons_per_atom": 1.2, "centre_eV": -5.21, "lower_mark_eV": -6.2, "upper_mark_eV": -3.1}, "In 5p": {"electrons_per_atom": 2.2, "centre_eV": -1.13, "lower_mark_eV": -3.5, "upper_mark_eV": -0.2}}, "states_at_the_fermi_level_per_eV_per_atom": 1.02, "mean_states_per_eV_per_atom_in_ranges_from_the_fermi_level": {"−1.5 to 0 eV": 0.87, "−0.3 to 0 eV": 1.1, "0 to 0.3 eV": 0.91, "0 to 1.5 eV": 0.98}, "shares_at_the_fermi_level_percent": {"La 5d": 57, "In 5p": 24, "La 4f": 6, "Ir 5d": 3, "In 5s": 1, "the rest": 9}, "states_at_the_fermi_level_per_eV_per_atom_of_its_element": {"La 5d": 1.02, "La 4f": 0.11, "Ir 5d": 0.24, "In 5s": 0.035, "In 5p": 0.84}}, "ground_state": {"method": "r²SCAN", "program": "our DFT code", "energy_above_hull_meV_per_atom": 34, "magnetic_order": "none"}, "notes_on_the_results": {"notes": ["Within 1.5 eV of the Fermi level the density of states, per eV and atom and averaged over about 0.1 eV, is highest (1.56) at the upper end of that range. Within 1.5 eV of the Fermi level it is lowest (0.54) at −1.40 eV."]}, "run_times": {"this_property": ["Our DFT code, r²SCAN single point with density of states (7 atoms, 9×9×9 k-mesh, 16×16×16 k-mesh for the density of states): 87 s on 16 vCPUs (AMD EPYC)."]}}